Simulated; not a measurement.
{"formula": "Y2RuZn2", "space_group": "C2/m", "property": "relaxed structure and formation energy", "method": {"name": "r²SCAN", "program": "dft", "known_error": "On alloys and other crystals with few anions or none in our tests, it missed measured formation enthalpies by 0.05 eV per atom and volumes by 1.5% on average. Its competing phases and elements may have used any of our builds. Put on one zero, their energies agreed within 0.13 meV per atom in nine of ten, but about one magnetic run in fifty ended in another state."}, "notes": ["A learned potential took the relaxation's first steps, and DFT finished it. No distortion of lower symmetry was looked for, except any that an order of spins or orbitals brings, so the crystal may be unstable against one.", "The hull is built from a list of measured and predicted phases of these elements, in the same method. Most of those were relaxed by a learned potential and then loosely by DFT, which in a few left the potential's cell as it was.", "In our tests the cohesive energies of 22 transition metals missed by 0.4 eV per atom on average, and a compound carries its elements' errors in proportion.", "The states at the Fermi level are averaged over about 0.1 eV.", "A label such as Y1 counts that element's sites, in the structure's order.", "The formation energy is relative to hcp Y (ferromagnetic in r²SCAN, unlike the real metal; the moments lower that metal by about 40 meV per Y atom), hcp Ru and hcp Zn.", "Our list of phases has no other structure of this formula, so none was compared."], "structure": {"cell": {"a": 10.412, "b": 3.953, "c": 10.973, "beta": 111.62}, "sites": [["Y", "4i", 0.0037, 0, 0.3365], ["Y", "4i", 0.1973, 0, 0.1281], ["Ru", "4i", 0.3004, 0, 0.6829], ["Zn", "4i", 0.3313, 0, 0.4493], ["Zn", "4i", 0.4784, 0, 0.108]], "relaxed_in": "r²SCAN", "before_relaxation": {"source": "a calculated one from the Alexandria database", "space_group": "C2/m", "cell": {"a": 10.522, "b": 3.926, "c": 11.095, "beta": 111.27}, "sites": [["Y", "4i", 0.0017, 0, 0.3354], ["Y", "4i", 0.1965, 0, 0.1269], ["Ru", "4i", 0.3021, 0, 0.6865], ["Zn", "4i", 0.3319, 0, 0.4518], ["Zn", "4i", 0.475, 0, 0.1074]]}}, "values": {"formation_energy_eV_per_atom": -0.368, "energy_above_hull_meV_per_atom": 43, "cohesive_energy_eV_per_atom": 3.86, "band_gap_eV": 0.0, "states_at_fermi_level_per_eV_per_atom": 0.72, "unenhanced_sommerfeld_coefficient_mJ_per_K2_per_mol_of_atoms": 1.69, "density_g_per_cm3": 6.48, "volume_Å3_per_atom": 20.99, "magnetic_order": "none", "dimensions_of_bonding": 3, "is_polar": false, "nearest_neighbours_Å": {"Ru–Zn": 2.53, "Zn–Zn": 2.57, "Y–Ru": 2.86}, "neighbours": {"Y1": "3 Ru (2 at 2.90 and 1 at 3.09 Å), 7 Zn at 3.07 to 3.21 Å and 4 Y (1 at 3.56, 1 at 3.62 and 2 at 3.73 Å)", "Y2": "2 Ru at 2.86 Å, 6 Zn at 2.96 to 3.28 Å and 3 Y (1 at 3.56 and 2 at 3.73 Å)", "Ru": "4 Zn (2 at 2.53, 1 at 2.58 and 1 at 2.70 Å) and 5 Y (2 at 2.86, 2 at 2.90 and 1 at 3.09 Å)", "Zn1": "3 Ru (2 at 2.53 and 1 at 2.70 Å), 3 Zn (2 at 3.06 and 1 at 3.27 Å) and 6 Y at 3.07 to 3.28 Å", "Zn2": "1 Zn at 2.57 Å, 1 Ru at 2.58 Å (Zn–Zn–Ru 115°) and 7 Y at 2.96 to 3.24 Å"}, "shortest_distances_of_other_pairs_Å": {"Ru–Ru": 3.95}, "lowest_mixture_of_other_formulas": [{"formula": "Y2RuZn", "space_group": "P4/mmm", "share_of_atoms": 0.533, "formation_energy_eV_per_atom": -0.396, "structure_is_from": "OQMD"}, {"formula": "Y2RuZn4", "space_group": "P4/nmm", "share_of_atoms": 0.467, "formation_energy_eV_per_atom": -0.427, "structure_is_by_analogy": true}], "energy_above_that_mixture_meV_per_atom": 43}, "notes_on_the_results": {"notes": ["No lower state came from starting with parallel spins."]}, "run_times": {"relaxation_and_ground_state": ["The learned potential PET-MAD, first guess at the structure, which DFT may not use (10 atoms): 15 s on 4 vCPUs (AMD EPYC).", "r²SCAN single point, 2 runs (10 atoms): 10 s (180 k-points, light settings) and 20 s (48 k-points, spin-polarised) on 4 vCPUs (AMD EPYC).", "r²SCAN single point, 3 runs (10 atoms): from 11 s (432 k-points) to 12 s (180 k-points, spin-polarised, light settings) on 16 vCPUs (AMD EPYC), summing to 35 s.", "r²SCAN relaxation, 2 runs (10 atoms): 15 s (180 k-points, 7 steps) and 21 s (432 k-points, 6 steps) on 16 vCPUs (AMD EPYC).", "r²SCAN single point with band energies (10 atoms, 240 k-points, bands at 318 k-points): 20 s on 16 vCPUs (AMD EPYC).", "Together these used 27 vCPU-minutes."]}}